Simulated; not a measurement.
{"formula": "YInSn2Cl8", "space_group": "P-1", "property": "Mössbauer parameters", "of": {"nucleus": "119Sn"}, "method": {"name": "r²SCAN+rVV10", "program": "dft", "known_error": "In our tests its isomer shifts missed 27 measured ones by 0.12 mm/s on average, and its splittings were typically a quarter off, and too large for tin(II)."}, "notes": ["The parameters are for atoms at rest. Velocities are for the γ ray of 23.87 keV. The splitting has the sign of eQVzz, for the excited level's tabulated quadrupole moment Q of −132 mb (Stone, IAEA, INDC(NDS)-0833, 2021).", "The isomer shift is against CaSnO₃ or SnO₂, from the density at the nucleus by a straight line that is fitted to the measured shifts of 27 sites. How well it ranks similar crystals hasn't been tested.", "Spin–orbit coupling is left out, which can move the gradients at and beside In and Sn. In our tests it moved some heavy elements' by next to nothing, and Bi's in Bi₂Se₃ by over half.", "The remaining notes are on the crystal's structure and ground state.", "The gap of a halide in r²SCAN+rVV10 is typically 25 to 35% too narrow, by our tests."], "caution": "The crystal's structure or ground state is in some doubt; see the notes after the results.", "values": {"sites": {"Sn": {"isomer_shift_mm_per_s": 3.96, "quadrupole_splitting_mm_per_s": 1.17, "Vzz_1e21_V_per_m2": -14.1, "asymmetry": 0.19, "Vzz_axis": "at 18° to its shortest bond (to Cl)"}}}, "structure": {"cell": {"a": 5.983, "b": 6.556, "c": 9.122, "alpha": 84.01, "beta": 87.47, "gamma": 90.86}, "sites": [["Y", "1a", 0, 0, 0], ["In", "1b", 0, 0, 0.5], ["Sn", "2i", 0.534, 0.5147, 0.7434], ["Cl", "2i", 0.2232, 0.839, 0.7886], ["Cl", "2i", 0.256, 0.3392, 0.9621], ["Cl", "2i", 0.263, 0.864, 0.215], ["Cl", "2i", 0.2503, 0.3905, 0.5729]], "relaxed_in": "r²SCAN+rVV10", "starting_structure": "a calculated one from the Alexandria database"}, "ground_state": {"method": "r²SCAN+rVV10", "program": "dft", "energy_above_hull_meV_per_atom": 62, "magnetic_order": "none"}, "notes_on_the_results": {"notes": ["By Löwdin's projections, Sn's valence shell holds 1.90 s and 1.36 p electrons, of which the p orbital along the axis of Vzz holds 0.52 electrons, and the two across it 0.42 each on average. These counts move charge from anions to cations, so they compare only between sites with like neighbours, and to about 0.03 electron. In our tests an imbalance of under 0.2 electron followed the gradient poorly. In a few test crystals an s electron was worth about +3.6 mm/s of shift, and a p electron −0.4.", "The remaining notes are on the crystal's structure and ground state.", "The crystal's relaxation moved far from the starting structure."]}, "run_times": {"this_property": ["r²SCAN+rVV10 single point with electric field gradients (12 atoms, 120 k-points): 13 s on 16 vCPUs (Intel Xeon).", "r²SCAN+rVV10 single point (12 atoms, 120 k-points): 25 s on 16 vCPUs (Intel Xeon).", "Together these used 10 vCPU-minutes."]}}